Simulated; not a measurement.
{"series": "the step H in the O vacancy → the vacancy + H on a nearby anion, in a cell of charge +1, at the O vacancy of amorphous Al₂O₃ in a stack of amorphous Al₂O₃ on amorphous InGaZn₄O₇, by its depth at interface 1, amorphous InGaZn₄O₇ under amorphous Al₂O₃", "what_changes": "its depth, and with it the local bonds and strain, which differ from site to site", "about": "These values are gathered from the members' own records, and the series may have further members that aren't given here. A pair of members is compared in the methods that have both. The methods disagree on it if two put it in opposite orders, each by more than any stated margin, and it's otherwise too close to tell if one is within that margin. Signs are counted likewise. A percentage is null where the mean size is within the margin. Agreement between methods doesn't show that they're right.", "quantities": [{"quantity": "the barrier from the start, in eV", "methods_and_checks": ["Plane-wave PAW DFT, with waves that fade out about a cutoff of 510 eV and end at 561, the one k-point (¼, ¼, ¼) and 0.01 eV of Gaussian smearing. A learned potential proposed each route, and r²SCAN and HSE06 each relaxed its ends and its elastic band, unless a member's note says otherwise. The other hybrids are single points on HSE06's path, and the other functionals on r²SCAN's. Each member has its own lowest route, so the partner atoms can differ, as well as what the series changes. A route has a start and an end. Each is this route's own local minimum, with the reactants or the products side by side, and their lowest form can lie well under it. Against 10 measured activation energies of H₂'s reaction with dangling bonds and of the H's loss, with zero-point terms, HSE06 was 0.35 eV off on average (16% of their size). That missed our marks, but beat predicting no change between like cases. The others' mean misses were: HISS 0.36 eV (17%), r²SCAN 0.39 eV (18%). At the Si and Ge of a channel, its barriers counted from H₂ in the gas were on average 0.33 eV too low (21%), and its energies to free an H atom 0.48 eV too high (18%). Some of the measured barriers count from H₂ dissolved in the oxide, which could move that first error by 0.1 eV (6%) either way. Those are all in Si, SiGe, SiC or SiO₂, and no other material's, passivant's or step's energy was checked."], "members": [{"member": "at a depth of 0.1 Å (O255, which was bonded to two Al and two Zn)", "HSE06": 1.52, "HISS": 1.75, "r²SCAN": 1.47}, {"member": "at a depth of 0.7 Å (O94, which was bonded to two Al and one Zn)", "note": "In r²SCAN another route's end, with the products placed otherwise, lies 0.49 eV under this one's, so the barrier from there is that much higher.", "HSE06": 1.75, "HISS": 2.03, "r²SCAN": 1.75}], "agreement": {"margin": 0.05, "all methods": {"on_each_member's_sign": {"agree": 2, "disagree": 0}, "on_each_pair's_order": {"agree": 1, "disagree": 0}}, "HISS against HSE06": {"on_each_member's_sign": {"agree": 2, "disagree": 0}, "on_each_pair's_order": {"agree": 1, "disagree": 0}, "mean_difference": 0.255, "mean_absolute_difference_as_percent_of_the_mean_size": 15.6, "mean_absolute_difference_in_changes_between_members_as_percent_of_their_mean_size": 21.7}, "r²SCAN against HSE06": {"on_each_member's_sign": {"agree": 2, "disagree": 0}, "on_each_pair's_order": {"agree": 1, "disagree": 0}, "mean_difference": -0.025, "mean_absolute_difference_as_percent_of_the_mean_size": 1.5, "mean_absolute_difference_in_changes_between_members_as_percent_of_their_mean_size": 21.7}}}, {"quantity": "the reverse barrier, in eV", "methods_and_checks": ["Plane-wave PAW DFT, with waves that fade out about a cutoff of 510 eV and end at 561, the one k-point (¼, ¼, ¼) and 0.01 eV of Gaussian smearing. A learned potential proposed each route, and r²SCAN and HSE06 each relaxed its ends and its elastic band, unless a member's note says otherwise. The other hybrids are single points on HSE06's path, and the other functionals on r²SCAN's. Each member has its own lowest route, so the partner atoms can differ, as well as what the series changes. A route has a start and an end. Each is this route's own local minimum, with the reactants or the products side by side, and their lowest form can lie well under it. Against 10 measured activation energies of H₂'s reaction with dangling bonds and of the H's loss, with zero-point terms, HSE06 was 0.35 eV off on average (16% of their size). That missed our marks, but beat predicting no change between like cases. The others' mean misses were: HISS 0.36 eV (17%), r²SCAN 0.39 eV (18%). At the Si and Ge of a channel, its barriers counted from H₂ in the gas were on average 0.33 eV too low (21%), and its energies to free an H atom 0.48 eV too high (18%). Some of the measured barriers count from H₂ dissolved in the oxide, which could move that first error by 0.1 eV (6%) either way. Those are all in Si, SiGe, SiC or SiO₂, and no other material's, passivant's or step's energy was checked."], "members": [{"member": "at a depth of 0.1 Å (O255, which was bonded to two Al and two Zn)", "HSE06": 0.99, "HISS": 1.08, "r²SCAN": 0.94}, {"member": "at a depth of 0.7 Å (O94, which was bonded to two Al and one Zn)", "note": "In r²SCAN another route's end, with the products placed otherwise, lies 0.49 eV under this one's, so the barrier from there is that much higher.", "HSE06": 0.88, "HISS": 0.91, "r²SCAN": 0.79}], "agreement": {"margin": 0.05, "all methods": {"on_each_member's_sign": {"agree": 2, "disagree": 0}, "on_each_pair's_order": {"agree": 1, "disagree": 0}}, "HISS against HSE06": {"on_each_member's_sign": {"agree": 2, "disagree": 0}, "on_each_pair's_order": {"agree": 1, "disagree": 0}, "mean_difference": 0.06, "mean_absolute_difference_as_percent_of_the_mean_size": 6.4, "mean_absolute_difference_in_changes_between_members_as_percent_of_their_mean_size": 54.5}, "r²SCAN against HSE06": {"on_each_member's_sign": {"agree": 2, "disagree": 0}, "on_each_pair's_order": {"agree": 1, "disagree": 0}, "mean_difference": -0.07, "mean_absolute_difference_as_percent_of_the_mean_size": 7.5, "mean_absolute_difference_in_changes_between_members_as_percent_of_their_mean_size": 36.4}}}, {"quantity": "the reaction energy, in eV", "methods_and_checks": ["Plane-wave PAW DFT, with waves that fade out about a cutoff of 510 eV and end at 561, the one k-point (¼, ¼, ¼) and 0.01 eV of Gaussian smearing. A learned potential proposed each route, and r²SCAN and HSE06 each relaxed its ends and its elastic band, unless a member's note says otherwise. The other hybrids are single points on HSE06's path, and the other functionals on r²SCAN's. Each member has its own lowest route, so the partner atoms can differ, as well as what the series changes. A route has a start and an end. Each is this route's own local minimum, with the reactants or the products side by side, and their lowest form can lie well under it. Against 10 measured activation energies of H₂'s reaction with dangling bonds and of the H's loss, with zero-point terms, HSE06 was 0.35 eV off on average (16% of their size). That missed our marks, but beat predicting no change between like cases. The others' mean misses were: HISS 0.36 eV (17%), r²SCAN 0.39 eV (18%). At the Si and Ge of a channel, its barriers counted from H₂ in the gas were on average 0.33 eV too low (21%), and its energies to free an H atom 0.48 eV too high (18%). Some of the measured barriers count from H₂ dissolved in the oxide, which could move that first error by 0.1 eV (6%) either way. Those are all in Si, SiGe, SiC or SiO₂, and no other material's, passivant's or step's energy was checked."], "members": [{"member": "at a depth of 0.1 Å (O255, which was bonded to two Al and two Zn)", "HSE06": 0.53, "HISS": 0.67, "r²SCAN": 0.53}, {"member": "at a depth of 0.7 Å (O94, which was bonded to two Al and one Zn)", "note": "In r²SCAN another route's end, with the products placed otherwise, lies 0.49 eV under this one's, so the barrier from there is that much higher.", "HSE06": 0.87, "HISS": 1.12, "r²SCAN": 0.96}], "agreement": {"margin": 0.05, "all methods": {"on_each_member's_sign": {"agree": 2, "disagree": 0}, "on_each_pair's_order": {"agree": 1, "disagree": 0}}, "HISS against HSE06": {"on_each_member's_sign": {"agree": 2, "disagree": 0}, "on_each_pair's_order": {"agree": 1, "disagree": 0}, "mean_difference": 0.195, "mean_absolute_difference_as_percent_of_the_mean_size": 27.9, "mean_absolute_difference_in_changes_between_members_as_percent_of_their_mean_size": 32.4}, "r²SCAN against HSE06": {"on_each_member's_sign": {"agree": 2, "disagree": 0}, "on_each_pair's_order": {"agree": 1, "disagree": 0}, "mean_difference": 0.045, "mean_absolute_difference_as_percent_of_the_mean_size": 6.4, "mean_absolute_difference_in_changes_between_members_as_percent_of_their_mean_size": 26.5}}}]}